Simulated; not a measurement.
{"formula": "AlTi2VO6", "space_group": "P1", "property": "spontaneous polarisation and its reversal", "method": {"name": "r²SCAN+U (U = 1.4 eV on Ti and 1 eV on V), with a search for a non-polar structure from which the Berry phase could be followed, at 0 K", "program": "The DFT code, with our own scripts for that search", "known_error": "The error of these figures isn't known, since our tests against measurement counted no such run."}, "notes": ["Of five far references that were found, DFT was given only the two that a learned potential, PET-OMat, chose after relaxing each itself. No value here is the potential's.", "References were sought only in the cell of the crystal's magnetic order. An antipolar order that needs a larger cell wasn't tried, and could lie far lower, even below the crystal.", "The search can miss a real ferroelectric, as in our tests it did NaNO₂, which reverses by turning its groups.", "The remaining notes are on the crystal's structure and ground state.", "In our tests on oxides, the gap in r²SCAN with a U missed measured ones by 0.5 eV on average, and was about as often too wide as too narrow.", "r²SCAN+U can choose the wrong magnetic order, or give one to a crystal that really has none.", "With a U, an order of the d orbitals can distort a crystal far more than it really does."], "caution": "Some of these results are doubtful; see the notes after them.", "values": {"spontaneous_polarisation_μC_per_cm2": null, "switching_barrier_upper_bound_meV_per_atom": null, "polar_well_depth_upper_bound_meV_per_atom": null, "ideal_switching_field_upper_bound_MV_per_cm": null}, "structure": {"cell": {"a": 5.04, "b": 5.042, "c": 5.385, "alpha": 62.12, "beta": 89.85, "gamma": 60.13}, "sites": [["Al", "1a", 0, 0, 0], ["Ti", "1a", 0.3008, 0.4037, 0.8977], ["Ti", "1a", 0.7986, 0.4038, 0.3943], ["V", "1a", 0.4975, 0.0058, 0.4958], ["O", "1a", 0.0743, 0.1934, 0.197], ["O", "1a", 0.1865, 0.2, 0.7135], ["O", "1a", 0.3878, 0.5391, 0.1982], ["O", "1a", 0.6106, 0.4792, 0.7167], ["O", "1a", 0.736, 0.8741, 0.199], ["O", "1a", 0.9079, 0.903, 0.712]], "relaxed_in": "r²SCAN+U (U = 1.4 eV on Ti and 1 eV on V)", "starting_structure": "a calculated one from the Alexandria database"}, "ground_state": {"method": "r²SCAN+U", "program": "dft", "energy_above_hull_meV_per_atom": 37, "magnetic_order": "antiferromagnetic"}, "notes_on_the_results": {"notes": ["Those differ slightly, which adds to the error of any difference between the runs, and can by itself fail a check.", "This run failed a check, so its figures are only in these notes, as calculated, and aren't given as values. The non-polar structure that was found is so distant that, without a firm path to it, it says little of the polar well.", "No polarisation or barrier is given. The reference is a non-polar structure halfway to the reversed crystal, but a point on the way to it came out with no gap, or one under 0.15 eV, which in a magnet may be a failing of the calculation. Each atom is taken straight to a nearby place of its kind in the reversed copy, so routes on which a group turns far, and most on which layers slide, aren't tried.", "Relaxed with its symmetry held, the reference has space group P-1, and came out 375 meV per atom above the crystal.", "With its own axes and origin, it has a = 5.407 Å, b = 5.642 Å, c = 5.729 Å, alpha = 61.89°, beta = 64.28° and gamma = 63.72°, with Al at 1a (0, 0, 0), Ti at 1c (0, 0.5, 0), Ti at 1f (0.5, 0, 0.5), V at 1g (0, 0.5, 0.5), O at 2i (0.2102, 0.7765, 0.8007), O at 2i (0.2263, 0.2342, 0.7792) and O at 2i (0.2257, 0.2705, 0.274).", "Another reference, in space group C2/m, lies 382 meV per atom above the crystal. It gives no polarisation, since a point on the way to it couldn't be calculated.", "The reference lies so high that it says little of how firmly the crystal is polar, and no depth is given for the polar well.", "The search found only far references, which take a large shear, or a shift of over 1.2 Å for some atom or 0.56 Å as a root mean square. A real crystal may well not switch by so long a route.", "With a U this crystal's electrons have several states, which weren't searched again in the reference. That could therefore lie lower, so its energy, the well's depth and the field aren't given as values. Where a reference slides back into the crystal, it is relaxed again from a symmetric filling of the orbitals, which can leave it tens of meV per atom too high.", "The remaining notes are on the crystal's structure and ground state.", "The crystal's structure is within 0.1 Å of space group R3.", "The crystal's relaxation began in space group R3 with 10 atoms in the primitive cell, and didn't keep that symmetry."]}, "run_times": {"this_property": ["The learned potential PET-OMat, screening of polarisation-switching paths (20 atoms, 5 paths): 32 s on 4 vCPUs (AMD EPYC).", "r²SCAN+U relaxation, 5 runs (20 atoms, spin-polarised): from 23 s (72 k-points, 2 steps) to 1.9 min (90 k-points, 20 steps) on 16 vCPUs (AMD EPYC), summing to 5.2 min.", "r²SCAN+U single point (20 atoms, 160 k-points, spin-polarised): 27 s on 16 vCPUs (AMD EPYC).", "r²SCAN+U single point with band energies, 5 runs (20 atoms, spin-polarised): from 28 s (192 k-points, bands at 37 k-points) to 50 s (192 k-points, bands at 314 k-points) on 16 vCPUs (AMD EPYC), summing to 3.2 min.", "r²SCAN+U single point with Berry-phase polarisation, 11 runs (20 atoms, spin-polarised): from 3.0 min (120 k-points) to 4.8 min (144 k-points) on 16 vCPUs (AMD EPYC), summing to 40 min.", "r²SCAN+U single point with Berry-phase polarisation, 3 runs (20 atoms, 144 k-points, spin-polarised): 20 to 30 s each on 16 vCPUs (AMD EPYC), summing to 80 s.", "r²SCAN+U single point with Berry-phase polarisation, with its SCF unconverged, 2 runs (20 atoms, 120 k-points, spin-polarised): 3.8 to 12 min each on 16 vCPUs (AMD EPYC).", "Together these used 18 vCPU-hours."]}}